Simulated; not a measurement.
{"formula": "Al4SnSe7", "space_group": "Pc", "property": "point defect", "of": {"defect": "Si on Al's site", "site": ["Al", "2a", 0, 0.0598, 0]}, "method": {"name": "DD-RSH-CAM supercell at one k-point, with the atoms held where r²SCAN+rVV10 left them after a search in PBEsol, and corrected for its size", "program": "VASP 6.6.1, with our DFT code for the band gap and the permittivities, and pydefect 0.10.1 for the correction", "known_error": "Seventeen donors' levels were 0.19 eV from measured ones on average, but the six deeper than 0.1 eV were 0.4 off and the worst 1.7."}, "notes": ["Charges from +1 to −3 were calculated, in a supercell of 48 atoms whose images lie 10.1 Å apart. There, at one mean-value k-point, away from Γ, VASP relaxed 22 defect structures with PBEsol, and then, with r²SCAN+rVV10, the best at each charge that the defect held. A relaxation stops, often at its first step in the second functional, once it is predicted to gain under 4 meV more in the first or 8 meV in the second, and that gain is counted. One that runs out of steps may have up to 50 meV left. The size correction (after Kumagai and Oba) uses a static permittivity of 7.3 to 19.4 by axis. Of three sites it is on the one that is lowest at a charge of +1, by 0.04 and 0.18 eV in PBEsol. Its other charges were started only there, and on another site its levels may differ. Of the four sites that Al has, only three were calculated.", "VASP then ran DD-RSH-CAM on six of the defect's structures and on the perfect cell, with the atoms held. Those are the states that were stable in r²SCAN or might become so, and the hybrid hasn't tested any other charge. The valence-band top is the perfect cell's highest level, moved by r²SCAN's step from its k-point to the true top, and the gap of 3.6 eV is DD-RSH-CAM's by our DFT code. These values leave out spin–orbit coupling, which narrows the ground state's gap by 0.07 eV. DD-RSH-CAM's share of exact exchange falls from 100% at short range to 18% at long range, which is the inverse of the crystal's electronic permittivity, and is half way between at 0.4 Å.", "Only the nearest neighbours are listed, so longer bonds may be left out.", "The remaining notes are on the crystal's structure and ground state.", "The gap in r²SCAN+rVV10 is typically 20 to 30% too narrow, by our tests."], "caution": "Some of these results are doubtful; see the notes after them.", "values": {"host_band_gap_eV": 3.65, "stable_charges": null, "transition_levels": [{"charges": "+1/-1", "above_valence_band_eV": 2.61, "below_conduction_band_eV": 1.04}, {"charges": "-1/-3", "above_valence_band_eV": null, "below_conduction_band_eV": null}]}, "structure": {"cell": {"a": 7.597, "b": 6.685, "c": 13.022, "beta": 106.45}, "sites": [["Al", "2a", 0, 0.0598, 0], ["Al", "2a", 0.2489, 0.4235, 0.5067], ["Al", "2a", 0.3708, 0.2467, 0.2404], ["Al", "2a", 0.5041, 0.0722, 0.0025], ["Sn", "2a", 0.8457, 0.3657, 0.1917], ["Se", "2a", 0.0914, 0.0582, 0.1922], ["Se", "2a", 0.2144, 0.2437, 0.9266], ["Se", "2a", 0.3669, 0.4165, 0.693], ["Se", "2a", 0.4807, 0.2654, 0.4364], ["Se", "2a", 0.6058, 0.053, 0.1946], ["Se", "2a", 0.7304, 0.2618, 0.9534], ["Se", "2a", 0.958, 0.2732, 0.4354]], "relaxed_in": "r²SCAN+rVV10", "starting_structure": "a guess, made by putting other elements into another crystal's structure, and relaxing or resizing it with learned potentials"}, "ground_state": {"method": "r²SCAN+rVV10", "program": "our DFT code", "energy_above_hull_meV_per_atom": 0, "magnetic_order": "none"}, "notes_on_the_results": {"notes": ["The study in r²SCAN has these doubts. At a charge of −3, but for the move of the conduction-band bottom to HSE06's, electrons are bound hardly more deeply than in the perfect crystal, if at all, and may lie on the host. So that charge isn't counted. Whether a charge more negative than −1 is stable isn't known, since that turns on an energy that this method can't give. The hybrid ran only on its structures, so a level beside a charge of −3 isn't settled here either.", "As the Fermi level rises through the gap, the defect's charge seems to go from +1 to −1, then −3. (+1/−1) lies 2.61 eV above the valence-band top and 1.04 eV below the conduction-band bottom. It takes more than one electron at once (negative U), and there the charge 0 lies 0.36 eV higher. (−1/−3) isn't settled, and came out 3.35 eV above the valence-band top and 0.30 eV below the conduction-band bottom. It takes more than one electron at once (negative U), and there the charge −2 lies 0.22 eV higher.", "Counting from the valence-band top, the study from r²SCAN+rVV10's energies, in HSE06's gap of 3.2 eV, has (+1/−1) at 2.22 eV; (−1/−3) at 2.97 eV. That puts (+1/−1) 0.99 eV and (−1/−3) 0.24 eV below HSE06's conduction-band bottom. Not all of that study's levels are settled.", "At a charge of +1, it has 4 Se at 2.27 to 2.36 Å, where Al had 4 Se at 2.37 to 2.44 Å. At a charge of −1, it has 3 Se at 2.32 to 2.42 Å and 1 Al at 2.52 Å, where Al had 4 Se at 2.37 to 2.44 Å (of which 1 Se is now 3.78 Å away), and lies 1.3 Å off the site. At a charge of −3, it has 2 Se at 2.31 to 2.38 Å and 2 Al at 2.40 to 2.54 Å, where Al had 4 Se at 2.37 to 2.44 Å (of which 2 Se are now 3.52 to 3.74 Å away), and lies 1.4 Å off the site, and one Sn atom has moved 0.9 Å off its site."]}, "run_times": {"this_property": ["Our DFT code, r²SCAN DFPT permittivity and Born charges with their ground state (24 atoms, 24 k-points, further k-points of its own for the field's response): 96 s on 16 vCPUs (AMD EPYC).", "Our DFT code, RPA@r²SCAN dielectric matrix at one q-point with its ground state (24 atoms, 2 k-points, 2,646 empty bands, 100 eV screening cutoff): 3.0 min on 16 vCPUs (AMD EPYC).", "Our DFT code, DD-RSH-CAM single point (24 atoms, 18 k-points): 3.3 min on 32 vCPUs (AMD EPYC).", "Our DFT code, DD-RSH-CAM's screened stand-in single point with band energies (24 atoms, 18 k-points, bands at 5 k-points): 4.8 min on 32 vCPUs (AMD EPYC).", "Our DFT code, r²SCAN single point (24 atoms, 18 k-points): 26 s on 4 vCPUs (AMD EPYC).", "Our DFT code, r²SCAN single point (24 atoms, 72 k-points): 26 s on 16 vCPUs (AMD EPYC).", "Our DFT code, r²SCAN single point with band energies, 5 runs (24 atoms): from 15 s (18 k-points, bands at 8 k-points) to 51 s (18 k-points, bands at 69 k-points) on 16 vCPUs (AMD EPYC), summing to 2.4 min.", "Our DFT code, HSE06 single point with band energies (24 atoms, 18 k-points, bands at 5 k-points): 4.8 min on 32 vCPUs (AMD EPYC).", "Our DFT code, r²SCAN DFPT Γ-point phonons, permittivity and Born charges with their ground state (24 atoms, 18 k-points, further k-points of its own for the field's response): 2.7 min on 16 vCPUs (AMD EPYC).", "Our DFT code, r²SCAN DFPT Γ-point phonons with their ground state (24 atoms, 60 k-points): 3.5 min on 16 vCPUs (AMD EPYC).", "pydefect, finite-size charge corrections, 32 runs: 2 to 3 s each on 4 vCPUs, summing to 73 s.", "Its runs, timed or not, include those on the perfect crystal, and the semilocal search for the defect's structures."]}}